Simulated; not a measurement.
{"film": "amorphous In–Ga–Zn oxide (In:Ga:Zn = 1:1:2)", "defect": "an oxygen vacancy", "method": "Plane-wave PAW DFT in VASP 6.6.1, with the potentials In_d, Ga_d_GW, Zn, O and H, at 450 eV, in a periodic amorphous cell of about 72 metal atoms, made self-consistent at the one k-point (¼, ¼, ¼). Each run begins with a rough one in PBEsol, which in a charged cell gives a BRMIX warning, as it starts from neutral atoms. Every run is a single point at a structure that r²SCAN relaxed in our DFT code, in a cell that a learned potential had quenched. A defect's structure is a minimum from a search about one site. It needn't be the lowest there, nor its charge the stable one. The cell has one defect for about 100 O, and a uniform background cancels any charge. Its O are matched to the perfect film's by the least movement, which also names any vacant site, and a distance from the defect is from the nearest of that site and its H. r²SCAN and LAK are meta-GGAs, and HSE06 is a screened hybrid. A quadrupole coupling, as NMR sees it, is C_Q = eQV_zz/h, where V_zz is the largest principal value in size of the electric field gradient at the nucleus, with the atoms at rest and no spin. η is that tensor's asymmetry, from 0 to 1, and near 1 the sign of C_Q means little. Q is 2.85783 for ²H, −25.58 for ¹⁷O, 772 for ¹¹⁵In, 107 for ⁷¹Ga and 122 for ⁶⁷Zn, in mb (Pyykkö, Mol. Phys. 116, 1328, 2018), the last good to 8%. The cores are frozen, so their polarisation is left out. The atoms described are any H, any hydroxyl's O, the nearest metal to any H on metal and, where electrons are trapped, the nearby metal or pair of metals whose spheres gain most s electrons in r²SCAN. Beside an H, those must also match the metals that hold the electrons in our DFT code. If that leaves no O or no metal, the most changed one is added, which is that within 4 Å whose 1s level the defect moves most, up or down. In, Ga and Zn count as bonded to O within 2.65, 2.35 and 2.5 Å, and to H within 2.45, 2.2 and 2.25, and H to O within 1.3.", "film's_making": "The film is modelled by 8 cubic, periodic and stoichiometric cells of 162 atoms, with no surface and no hydrogen of their own. A learned potential cooled each from a melt, at 30 K/ps from 1,900 to 700 K, at no pressure. Most compositions were cooled more slowly, but those like this one then tend to crystallise. r²SCAN relaxed the cells to zero pressure, though a cube keeps a shear stress of about 1 GPa, and aged them: it put a vacancy (neutral, and +2) or a proton at each O, or a hydride beside each metal atom, relaxed, undid that and relaxed again, and kept any form that was over 0.04 eV lower with no O–O or metal–metal bond. A wider search can still find lower ones. A sputtered or ALD film isn't made so, and its structure may differ.", "known_errors": "Against PySCF's r²SCAN with all electrons in 11 small molecules, the gradients at In, Ga and Zn were on average 10 to 12% too small with the usual potentials, and 2 to 4% with semicore ones, which free the next s and p shells. With either they were about 4% too small at O, and 3% too large at H. In four cells of amorphous InGaZnO₄, semicore potentials raised In's by 10%, Ga's by 9% and Zn's by 4%. No value here is corrected for that. In five defects' cells with the usual potentials, a cutoff of 600 eV or four k-points moved an element's in r²SCAN by under 1% on average. No larger cell was tried, and no second code has repeated a film.", "lab_check": "Against seven measured couplings of Zn, Ga and O in crystalline oxides and hydroxides, r²SCAN's median miss was 20%, which misses our bar of 15%, LAK's 20% and HSE06's 18%. r²SCAN's were 20 to 26% too small at three Ga, 43% at the one Zn, and up to 17% too large at three O. With semicore potentials, which we tried afterwards, its median miss was 18%. We found none at In or H, or in a film.", "series": "Quadrupole couplings: oxygen vacancies in amorphous In–Ga–Zn oxide (In:Ga:Zn = 1:1:2)", "cell": {"name": "cell 8, site 130", "atoms_with_no_defect": "In18 Ga18 Zn36 O90", "side_Å": 12.73, "film's_density_g/cm³": 5.67}, "charge": "+2", "metals_about_the_vacant_site_in_the_perfect_film": "InGa2", "atoms_within_4_Å_of_the_defect_or_described_below,_by_their_numbers_in_this_cell,_xyz_in_Å": "the vacant site: 0.00 0.00 0.00; Ga 29: -0.11 -1.72 0.50; O 126: -0.46 -1.39 -1.27; O 115: 0.39 -0.42 1.91; In 2: -0.34 1.64 1.71; Ga 28: -0.53 -0.15 -2.64; O 135: -1.95 1.95 0.43; O 91: 1.63 -2.29 0.63; O 129: 0.11 2.62 -1.63; Ga 21: 2.15 -1.17 2.02; O 121: 1.50 2.51 1.25; O 125: -1.31 -2.59 1.56; O 144: -2.00 0.84 -2.69; O 150: -2.07 0.58 2.75; In 10: -2.07 2.51 -1.53; O 114: 3.38 -0.06 1.26; O 89: 1.00 0.59 -3.42; Zn 61: -3.35 0.91 1.30; Zn 53: 1.12 3.54 -0.31; Zn 60: 0.11 -2.71 -2.66; In 12: -1.05 -1.21 3.47; Zn 49: 3.24 1.83 0.89", "about_this_form": ["A wider search in r²SCAN has since found a lower form at this site and charge."], "nuclei": [{"nucleus": "¹⁷O of atom 115", "is": "the most changed O within 4 Å", "neighbours_(and_how_many_O_each_metal_has)": "Ga at 1.91 Å (4 O), Ga at 1.98 Å (4 O), In at 2.19 Å (5 O), In at 2.26 Å (6 O)", "from_the_defect_Å": 2.0, "in_the_perfect_film": "Ga at 1.83 Å (4 O), Zn at 2.07 Å (4 O), In at 2.16 Å (6 O), In at 2.29 Å (6 O)", "moved_from_there_Å": 0.94, "in_the_perfect_film_in_r²SCAN": {"C_Q_MHz": 2.48, "η": 0.88}, "C_Q_MHz": {"r²SCAN": -2.18, "LAK": -2.19, "HSE06": -2.15}, "η": {"r²SCAN": 0.61, "LAK": 0.56, "HSE06": 0.65}}, {"nucleus": "⁷¹Ga of atom 29", "is": "the most changed metal within 4 Å", "neighbours": "O at 1.82, 1.83, 1.84 and 1.98 Å; nearest metal Ga at 2.78 Å", "from_the_defect_Å": 1.79, "in_the_perfect_film": "O at 1.83, 1.84, 1.85 and 1.86 Å; nearest metal Ga at 3.05 Å", "moved_from_there_Å": 0.29, "in_the_perfect_film_in_r²SCAN": {"C_Q_MHz": 20.1, "η": 0.12}, "C_Q_MHz": {"r²SCAN": 27.5, "LAK": 27.5, "HSE06": 28.5}, "η": {"r²SCAN": 0.41, "LAK": 0.41, "HSE06": 0.41}}], "other_atoms_within_4_Å": {"columns": "the atom (and its neighbours), its distance from the defect in Å, C_Q in MHz in the perfect film in r²SCAN, the same here in r²SCAN, LAK and HSE06, and η here in r²SCAN", "rows": ["O 126 (Ga2Zn, was InGaZn2) 1.93 -1.63 5.91 5.54 6.09 0.88", "In 2 (5 O, was 6 O) 2.39 139 -202 -199 -216 0.82", "Ga 28 (4 O) 2.70 -19.1 20.0 20.0 20.8 0.70", "O 135 (In2Zn) 2.79 3.78 4.40 3.92 4.73 0.85", "O 91 (Ga2Zn) 2.88 5.38 4.06 3.73 4.27 0.77", "O 129 (InGaZn, was InGa2Zn) 3.09 2.23 4.14 3.77 4.34 0.24", "Ga 21 (4 O) 3.17 -8.7 19.6 19.6 20.5 0.80", "O 121 (InZn2) 3.18 -2.79 -3.87 -3.60 -4.07 0.56", "O 125 (In2GaZn, was InGaZn) 3.30 3.28 -3.39 -3.16 -3.51 0.34", "O 144 (InGaZn, was InGaZn2) 3.46 3.53 5.41 4.99 5.64 0.27", "O 150 (In3Zn) 3.49 -1.41 1.77 1.69 1.81 0.31", "In 10 (5 O) 3.59 -217 157 155 162 0.89", "O 114 (Ga2Zn) 3.61 5.74 5.67 5.34 5.83 0.57", "O 89 (InGa2Zn, was Ga2Zn) 3.61 3.90 2.81 2.63 2.90 0.60", "Zn 61 (4 O) 3.70 11.3 -10.8 -11.0 -11.4 0.66", "Zn 53 (4 O) 3.73 25.1 30.4 30.9 31.0 0.08", "Zn 60 (4 O) 3.79 -17.8 39.6 40.1 40.4 0.67", "In 12 (6 O) 3.82 -153 116 113 120 0.79", "Zn 49 (4 O) 3.82 19.2 18.8 19.2 19.0 0.34"]}, "run_times": ["r²SCAN ground state, with core levels and field gradients, in VASP, 2 runs (161 to 162 atoms): 467 to 724 s each on 16 vCPUs (AMD EPYC, Intel Xeon).", "LAK ground state, with core levels and field gradients, in VASP (161 atoms): 707 s on 16 vCPUs (Intel Xeon).", "HSE06 ground state, with core levels and field gradients, in VASP (161 atoms): 2,425 s on 16 vCPUs (AMD EPYC)."]}